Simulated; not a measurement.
{"material": "monolayer SnS₂ on TaSe₂", "family": "contacts to monolayer semiconductors", "design": {"channel": "SnS2", "contact": "TaSe2", "face": null}, "system": "monolayer SnS₂ on TaSe₂", "channel": "SnS₂", "contact": "TaSe₂", "contact_structure": "2H", "contact_face": "(0001)", "method": "One unstrained sheet on a slab of the contact, relaxed in r²SCAN+rVV10 by our DFT code, with 0.1 eV of Gaussian smearing, from a structure that the learned potential PET-MAD had chosen and relaxed. The free sheet's HSE06 band edges, with spin–orbit shifts from r²SCAN in VASP, are placed by the electrostatic potential at the sheet's innermost atoms. The values are the cells' weighted mean.", "check_against_measurements": {"summary": "Against published spectra of 18 monolayers on clean conductors (such as those of Bruix et al.), hole barriers were 0.20 eV off (root mean square, and 0.64 at worst), and the change from one channel to another 0.13 eV off, while three monolayer transistors' electron barriers (Xing et al. and Liu et al.) were 0.16 to 0.63 eV under the calculated ones. The change from one contact to another is much less sure: in those spectra it was 0.23 eV off, no better than predicting no change (0.20), and in devices, mostly of thicker flakes that were calculated as one sheet, it was 0.34 eV off against 0.42, a gain that rests on one laboratory's series, with only 5 of 14 large calculated changes measured at half their size or more. One more measured contact gave no result, as its relaxation didn't settle. A later comparison, with one spectrum each of MoSSe, WSSe, PtTe₂, phosphorene, arsenene and PbI₂ (such as that of Sakano et al.), was worse: their hole barriers were 0.38 eV off (0.73 for phosphorene), and a change of channel 0.41 eV, against 0.73 for predicting none. Beyond those, only the dichalcogenides of Mo and W, PtSe₂, InSe and GaSe were compared. The other properties, the metallic compounds and most of the other contacts weren't.", "properties": {"electron barrier": {"bar": "missed, with an error of 0.23 eV in a change of contact in spectra, against 0.20 for predicting no change, though it met the bar in devices and, over all the spectra, for a change of channel", "least_change_taken_as_resolved": "0.45 eV"}, "hole barrier": {"bar": "missed, with an error of 0.23 eV in a change of contact in spectra, against 0.20 for predicting no change, though it met the bar in devices and, over all the spectra, for a change of channel", "least_change_taken_as_resolved": "0.45 eV"}}, "failed": {"a barrier's change between two contacts, against spectra": "an error in a change of 0.23 eV, against a bar of 0.40 and 0.20 for predicting no change, though it beat that against devices"}}, "limits": "This is an ideal, clean and static contact to an undoped sheet, unlike a metal that is evaporated straight onto one. The free sheet's edges are moved rigidly, which leaves out the contact's screening of the gap and the mixing of their states. Barriers read from transistors can be far lower. Only pure Fe, Co and Ni have spin, and no charge density wave is looked for, though a contact's free top layer can relax into one. The sheet can shift one thin slab's work function by up to about 0.3 eV.", "definitions": "The electron barrier is the sheet's conduction edge less the Fermi level, and the hole barrier the Fermi level less its valence edge. The spacing is between the two facing planes of atoms. The work of separation parts the two without letting either relax.", "free_sheet": {"structure": "1T", "lattice_A": [3.655, 3.655], "ionisation_energy_eV": 7.399, "electron_affinity_eV": 4.935}, "values": {"electron_barrier_eV": 0.621, "hole_barrier_eV": 1.842, "work_function_of_slab_underside_eV": 5.609, "vacuum_level_change_on_adding_sheet_eV": -0.049, "rigid_work_of_separation_J_per_m2": 0.241, "spacing_between_outer_planes_A": 3.389}, "cells": [{"contact_thickness": "2 layers", "contact_strains": [0.0175, 0.0175], "area_A2": 138.85, "weight": 0.617, "values": {"electron_barrier_eV": 0.671, "hole_barrier_eV": 1.793, "work_function_of_slab_underside_eV": 5.66, "vacuum_level_change_on_adding_sheet_eV": -0.05, "rigid_work_of_separation_J_per_m2": 0.235, "spacing_between_outer_planes_A": 3.386}, "largest_force_eV_per_A": 0.039, "structure_from_learned_potential": {"cell_A": [[-0.0, 12.662, 0.0], [-10.966, -6.331, 0.0], [0.0, 0.0, 30.171]], "symbols": ["Sn", "S", "S", "Sn", "S", "S", "Sn", "S", "S", "Sn", "S", "S", "Sn", "S", "S", "Sn", "S", "S", "Sn", "S", "S", "Sn", "S", "S", "Sn", "S", "S", "Sn", "S", "S", "Sn", "S", "S", "Sn", "S", "S", "Se", "Se", "Se", "Se", "Se", "Se", "Se", "Se", "Se", "Se", "Se", "Se", "Se", "Ta", "Ta", "Ta", "Ta", "Ta", "Ta", "Ta", "Ta", "Ta", "Ta", "Ta", "Ta", "Ta", "Se", "Se", "Se", "Se", "Se", "Se", "Se", "Se", "Se", "Se", "Se", "Se", "Se", "Se", "Se", "Se", "Se", "Se", "Se", "Se", "Se", "Se", "Se", "Se", "Se", "Se", "Ta", "Ta", "Ta", "Ta", "Ta", "Ta", "Ta", "Ta", "Ta", "Ta", "Ta", "Ta", "Ta", "Se", "Se", "Se", "Se", "Se", "Se", "Se", "Se", "Se", "Se", "Se", "Se", "Se"], "positions_A": [[-15.064, 4.342, 21.691], [-15.057, 6.458, 23.142], [-13.246, 5.4, 20.186], [-11.412, 4.34, 21.653], [-11.418, 6.444, 23.126], [-9.579, 5.394, 20.182], [-13.24, 7.505, 21.652], [-13.249, 9.612, 23.121], [-11.396, 8.556, 20.194], [-15.067, 10.671, 21.642], [-15.062, 12.775, 23.122], [-13.232, 11.719, 20.18], [-9.583, 7.501, 21.68], [-9.6, 9.605, 23.162], [-7.746, 8.572, 20.228], [-11.414, 10.667, 21.677], [-11.426, 12.783, 23.14], [-9.575, 11.714, 20.235], [-13.238, 13.836, 21.654], [-13.23, 15.945, 23.131], [-11.413, 14.882, 20.188], [-5.925, 7.505, 21.677], [-5.917, 9.606, 23.166], [-4.103, 8.576, 20.2], [-7.756, 10.67, 21.734], [-7.759, 12.794, 23.171], [-5.94, 11.728, 20.238], [-9.588, 13.837, 21.694], [-9.59, 15.958, 23.132], [-7.769, 14.878, 20.207], [-5.931, 13.84, 21.69], [-5.929, 15.959, 23.126], [-4.114, 14.888, 20.185], [-7.758, 17.004, 21.654], [-7.758, 19.102, 23.135], [-5.929, 18.064, 20.18], [-0.001, 0.016, 16.776], [-0.835, 3.434, 16.764], [-3.37, 0.974, 16.771], [-5.91, -1.461, 16.735], [-8.443, -3.873, 16.742], [-1.68, 6.836, 16.771], [-4.214, 4.391, 16.777], [-6.735, 1.944, 16.757], [-9.265, -0.471, 16.735], [-2.537, 10.23, 16.773], [-5.076, 7.801, 16.763], [-7.596, 5.366, 16.774], [-10.11, 2.93, 16.771], [-1.407, 1.472, 15.138], [-2.251, 4.884, 15.136], [-4.771, 2.442, 15.132], [-7.303, 0.011, 15.1], [-9.848, -2.421, 15.107], [-3.095, 8.283, 15.134], [-5.627, 5.846, 15.136], [-8.147, 3.417, 15.133], [-10.686, 0.991, 15.123], [-3.93, -0.97, 15.124], [-6.472, -3.411, 15.106], [-9.002, 6.824, 15.13], [-0.564, 10.721, 15.145], [-0.005, 0.006, 13.5], [-0.855, 3.418, 13.486], [-3.37, 0.983, 13.491], [-5.898, -1.457, 13.47], [-8.444, -3.894, 13.474], [-1.691, 6.828, 13.491], [-4.217, 4.393, 13.495], [-6.74, 1.966, 13.481], [-9.282, -0.47, 13.47], [-2.525, 10.231, 13.495], [-5.059, 7.79, 13.485], [-7.593, 5.365, 13.494], [-10.122, 2.94, 13.494], [-1.968, -0.487, 10.276], [-2.812, 2.922, 10.276], [-5.342, 0.487, 10.276], [-7.873, -1.948, 10.276], [-10.403, -4.383, 10.276], [-3.655, 6.331, 10.276], [-6.186, 3.896, 10.276], [-8.716, 1.461, 10.276], [-0.281, 5.357, 10.276], [-4.499, 9.74, 10.276], [-7.029, 7.305, 10.276], [-9.56, 4.87, 10.276], [-1.125, 8.766, 10.276], [-1.406, 1.461, 8.648], [-2.249, 4.87, 8.648], [-4.78, 2.435, 8.648], [-7.31, 0.0, 8.648], [-9.841, -2.435, 8.648], [-3.093, 8.279, 8.648], [-5.623, 5.844, 8.648], [-8.154, 3.409, 8.648], [-10.684, 0.974, 8.648], [-3.936, -0.974, 8.648], [-6.467, -3.409, 8.648], [-8.997, 6.818, 8.648], [-0.562, 10.714, 8.648], [-1.968, -0.487, 7.0], [-2.812, 2.922, 7.0], [-5.342, 0.487, 7.0], [-7.873, -1.948, 7.0], [-10.403, -4.383, 7.0], [-3.655, 6.331, 7.0], [-6.186, 3.896, 7.0], [-8.716, 1.461, 7.0], [-0.281, 5.357, 7.0], [-4.499, 9.74, 7.0], [-7.029, 7.305, 7.0], [-9.56, 4.87, 7.0], [-1.125, 8.766, 7.0]]}, "structure_after_dft": {"cell_A": [[-0.0, 12.662, 0.0], [-10.966, -6.331, 0.0], [0.0, 0.0, 30.171]], "symbols": ["Sn", "S", "S", "Sn", "S", "S", "Sn", "S", "S", "Sn", "S", "S", "Sn", "S", "S", "Sn", "S", "S", "Sn", "S", "S", "Sn", "S", "S", "Sn", "S", "S", "Sn", "S", "S", "Sn", "S", "S", "Sn", "S", "S", "Se", "Se", "Se", "Se", "Se", "Se", "Se", "Se", "Se", "Se", "Se", "Se", "Se", "Ta", "Ta", "Ta", "Ta", "Ta", "Ta", "Ta", "Ta", "Ta", "Ta", "Ta", "Ta", "Ta", "Se", "Se", "Se", "Se", "Se", "Se", "Se", "Se", "Se", "Se", "Se", "Se", "Se", "Se", "Se", "Se", "Se", "Se", "Se", "Se", "Se", "Se", "Se", "Se", "Se", "Se", "Ta", "Ta", "Ta", "Ta", "Ta", "Ta", "Ta", "Ta", "Ta", "Ta", "Ta", "Ta", "Ta", "Se", "Se", "Se", "Se", "Se", "Se", "Se", "Se", "Se", "Se", "Se", "Se", "Se"], "positions_A": [[-15.041, 4.343, 21.618], [-15.036, 6.456, 23.077], [-13.225, 5.4, 20.122], [-11.392, 4.338, 21.582], [-11.391, 6.44, 23.058], [-9.558, 5.391, 20.116], [-13.218, 7.501, 21.591], [-13.223, 9.606, 23.065], [-11.379, 8.552, 20.134], [-15.046, 10.668, 21.588], [-15.04, 12.776, 23.065], [-13.214, 11.714, 20.128], [-9.56, 7.498, 21.603], [-9.57, 9.597, 23.09], [-7.717, 8.566, 20.159], [-11.393, 10.661, 21.615], [-11.4, 12.779, 23.076], [-9.56, 11.708, 20.171], [-13.217, 13.833, 21.595], [-13.207, 15.947, 23.065], [-11.396, 14.877, 20.127], [-5.903, 7.504, 21.612], [-5.894, 9.61, 23.094], [-4.076, 8.573, 20.141], [-7.734, 10.667, 21.651], [-7.74, 12.789, 23.097], [-5.916, 11.733, 20.172], [-9.569, 13.834, 21.62], [-9.572, 15.954, 23.064], [-7.751, 14.881, 20.143], [-5.911, 13.839, 21.62], [-5.911, 15.954, 23.066], [-4.092, 14.892, 20.129], [-7.739, 17.0, 21.591], [-7.737, 19.101, 23.068], [-5.904, 18.062, 20.126], [-0.037, 0.055, 16.757], [-0.862, 3.459, 16.774], [-3.41, 0.913, 16.738], [-5.951, -1.483, 16.722], [-8.465, -3.891, 16.694], [-1.703, 6.829, 16.745], [-4.234, 4.401, 16.817], [-6.725, 1.95, 16.704], [-9.269, -0.482, 16.718], [-2.488, 10.198, 16.744], [-5.094, 7.77, 16.813], [-7.567, 5.366, 16.803], [-10.097, 2.89, 16.766], [-1.471, 1.566, 15.123], [-2.332, 4.849, 15.114], [-4.705, 2.532, 15.112], [-7.316, 0.018, 15.074], [-9.884, -2.44, 15.086], [-3.203, 8.256, 15.116], [-5.601, 5.854, 15.114], [-8.172, 3.515, 15.114], [-10.729, 0.954, 15.103], [-3.965, -1.082, 15.108], [-6.39, -3.489, 15.092], [-8.976, 6.717, 15.114], [-0.45, 10.739, 15.129], [-0.039, 0.048, 13.499], [-0.877, 3.44, 13.447], [-3.406, 0.923, 13.499], [-5.932, -1.479, 13.453], [-8.456, -3.906, 13.495], [-1.71, 6.824, 13.485], [-4.235, 4.403, 13.424], [-6.733, 1.973, 13.494], [-9.286, -0.485, 13.449], [-2.476, 10.204, 13.501], [-5.074, 7.765, 13.407], [-7.566, 5.367, 13.435], [-10.11, 2.901, 13.472], [-1.968, -0.487, 10.363], [-2.812, 2.922, 10.363], [-5.342, 0.487, 10.363], [-7.873, -1.948, 10.363], [-10.403, -4.383, 10.363], [-3.655, 6.331, 10.363], [-6.186, 3.896, 10.363], [-8.716, 1.461, 10.363], [-0.281, 5.357, 10.363], [-4.499, 9.74, 10.363], [-7.029, 7.305, 10.363], [-9.56, 4.87, 10.363], [-1.125, 8.766, 10.363], [-1.406, 1.461, 8.726], [-2.249, 4.87, 8.726], [-4.78, 2.435, 8.726], [-7.31, 0.0, 8.726], [-9.841, -2.435, 8.726], [-3.093, 8.279, 8.726], [-5.623, 5.844, 8.726], [-8.154, 3.409, 8.726], [-10.684, 0.974, 8.726], [-3.936, -0.974, 8.726], [-6.467, -3.409, 8.726], [-8.997, 6.818, 8.726], [-0.562, 10.714, 8.726], [-1.968, -0.487, 7.079], [-2.812, 2.922, 7.079], [-5.342, 0.487, 7.079], [-7.873, -1.948, 7.079], [-10.403, -4.383, 7.079], [-3.655, 6.331, 7.079], [-6.186, 3.896, 7.079], [-8.716, 1.461, 7.079], [-0.281, 5.357, 7.079], [-4.499, 9.74, 7.079], [-7.029, 7.305, 7.079], [-9.56, 4.87, 7.079], [-1.125, 8.766, 7.079]]}}, {"contact_thickness": "2 layers", "contact_strains": [-0.0282, -0.0282], "area_A2": 185.13, "weight": 0.383, "values": {"electron_barrier_eV": 0.541, "hole_barrier_eV": 1.922, "work_function_of_slab_underside_eV": 5.528, "vacuum_level_change_on_adding_sheet_eV": -0.048, "rigid_work_of_separation_J_per_m2": 0.251, "spacing_between_outer_planes_A": 3.394}, "largest_force_eV_per_A": 0.03, "structure_from_learned_potential": {"cell_A": [[14.621, 0.0, 0.0], [-7.31, 12.662, 0.0], [0.0, 0.0, 30.333]], "symbols": ["Sn", "S", "S", "Sn", "S", "S", "Sn", "S", "S", "Sn", "S", "S", "Sn", "S", "S", "Sn", "S", "S", "Sn", "S", "S", "Sn", "S", "S", "Sn", "S", "S", "Sn", "S", "S", "Sn", "S", "S", "Sn", "S", "S", "Sn", "S", "S", "Sn", "S", "S", "Sn", "S", "S", "Sn", "S", "S", "Se", "Se", "Se", "Se", "Se", "Se", "Se", "Se", "Se", "Se", "Se", "Se", "Se", "Se", "Se", "Se", "Se", "Se", "Se", "Ta", "Ta", "Ta", "Ta", "Ta", "Ta", "Ta", "Ta", "Ta", "Ta", "Ta", "Ta", "Ta", "Ta", "Ta", "Ta", "Ta", "Ta", "Ta", "Se", "Se", "Se", "Se", "Se", "Se", "Se", "Se", "Se", "Se", "Se", "Se", "Se", "Se", "Se", "Se", "Se", "Se", "Se", "Se", "Se", "Se", "Se", "Se", "Se", "Se", "Se", "Se", "Se", "Se", "Se", "Se", "Se", "Se", "Se", "Se", "Se", "Se", "Ta", "Ta", "Ta", "Ta", "Ta", "Ta", "Ta", "Ta", "Ta", "Ta", "Ta", "Ta", "Ta", "Ta", "Ta", "Ta", "Ta", "Ta", "Ta", "Se", "Se", "Se", "Se", "Se", "Se", "Se", "Se", "Se", "Se", "Se", "Se", "Se", "Se", "Se", "Se", "Se", "Se", "Se"], "positions_A": [[1.296, 5.35, 21.859], [1.296, 7.461, 23.329], [3.122, 6.41, 20.383], [-0.536, 8.519, 21.876], [-0.539, 10.629, 23.333], [1.284, 9.576, 20.392], [-2.363, 11.682, 21.863], [-2.366, 13.788, 23.332], [-0.528, 12.735, 20.392], [-4.191, 14.846, 21.86], [-4.192, 16.958, 23.325], [-2.363, 15.892, 20.394], [4.948, 5.352, 21.862], [4.946, 7.462, 23.326], [6.771, 6.404, 20.383], [3.12, 8.516, 21.857], [3.12, 10.625, 23.325], [4.951, 9.566, 20.384], [1.292, 11.683, 21.863], [1.296, 13.792, 23.33], [3.118, 12.734, 20.383], [-0.535, 14.846, 21.875], [-0.538, 16.962, 23.329], [1.29, 15.908, 20.397], [8.602, 5.354, 21.859], [8.601, 7.461, 23.323], [10.429, 6.405, 20.381], [6.776, 8.516, 21.858], [6.772, 10.624, 23.327], [8.611, 9.577, 20.39], [4.945, 11.681, 21.861], [4.945, 13.794, 23.324], [6.77, 12.735, 20.395], [3.122, 14.847, 21.86], [3.121, 16.959, 23.324], [4.948, 15.901, 20.377], [12.256, 5.348, 21.858], [12.252, 7.458, 23.329], [14.09, 6.407, 20.399], [10.432, 8.517, 21.859], [10.432, 10.627, 23.33], [12.255, 9.567, 20.39], [8.605, 11.683, 21.871], [8.599, 13.797, 23.326], [10.43, 12.74, 20.387], [6.774, 14.851, 21.855], [6.774, 16.955, 23.322], [8.607, 15.904, 20.38], [-4.238, 11.312, 16.943], [-3.851, 7.991, 16.952], [-1.154, 9.988, 16.94], [1.53, 11.984, 16.952], [-0.777, 6.656, 16.92], [1.923, 8.645, 16.94], [4.613, 10.659, 16.94], [-0.393, 3.32, 16.952], [2.298, 5.317, 16.947], [4.996, 7.32, 16.95], [7.68, 9.317, 16.936], [0.0, -0.015, 16.922], [2.691, 1.987, 16.952], [5.387, 3.994, 16.931], [8.078, 5.982, 16.947], [5.76, 0.66, 16.937], [8.456, 2.648, 16.924], [11.153, 4.654, 16.952], [11.54, 1.322, 16.948], [-3.087, 9.762, 15.25], [-2.715, 6.431, 15.249], [-0.004, 8.44, 15.241], [2.683, 10.435, 15.251], [0.381, 5.087, 15.247], [3.076, 7.094, 15.25], [5.757, 9.093, 15.247], [0.768, 1.777, 15.25], [3.448, 3.764, 15.251], [6.15, 5.774, 15.248], [8.846, 7.761, 15.252], [-6.156, 11.089, 15.241], [3.836, 0.434, 15.249], [6.528, 2.431, 15.238], [9.233, 4.439, 15.248], [-0.39, 11.763, 15.248], [9.616, 1.09, 15.248], [12.304, 3.099, 15.253], [5.371, 12.434, 15.243], [-4.233, 11.32, 13.549], [-3.854, 7.99, 13.552], [-1.161, 9.991, 13.55], [1.534, 11.986, 13.551], [-0.776, 6.654, 13.556], [1.925, 8.655, 13.553], [4.61, 10.654, 13.552], [-0.393, 3.322, 13.552], [2.304, 5.323, 13.553], [4.996, 7.322, 13.548], [7.689, 9.316, 13.553], [-0.003, -0.006, 13.554], [2.69, 1.991, 13.552], [5.378, 3.995, 13.553], [8.076, 5.99, 13.553], [5.764, 0.654, 13.549], [8.464, 2.657, 13.554], [11.155, 4.654, 13.552], [11.538, 1.329, 13.55], [-2.309, 11.551, 10.39], [-1.924, 8.219, 10.39], [0.77, 10.218, 10.39], [3.463, 12.218, 10.39], [1.154, 6.886, 10.39], [3.848, 8.886, 10.39], [6.541, 10.885, 10.39], [1.539, 3.554, 10.39], [4.232, 5.554, 10.39], [6.926, 7.553, 10.39], [-5.002, 9.552, 10.39], [1.924, 0.222, 10.39], [4.617, 2.221, 10.39], [7.31, 4.221, 10.39], [10.004, 6.22, 10.39], [7.695, 0.889, 10.39], [10.388, 2.888, 10.39], [-1.539, 4.887, 10.39], [13.466, 1.555, 10.39], [-3.078, 9.774, 8.701], [-2.693, 6.442, 8.701], [0.0, 8.441, 8.701], [2.693, 10.441, 8.701], [0.385, 5.109, 8.701], [3.078, 7.108, 8.701], [5.771, 9.108, 8.701], [0.77, 1.777, 8.701], [3.463, 3.776, 8.701], [6.156, 5.776, 8.701], [8.849, 7.775, 8.701], [-6.156, 11.107, 8.701], [3.848, 0.444, 8.701], [6.541, 2.444, 8.701], [9.234, 4.443, 8.701], [-0.385, 11.773, 8.701], [9.619, 1.111, 8.701], [12.312, 3.11, 8.701], [5.387, 12.44, 8.701], [-2.309, 11.551, 7.0], [-1.924, 8.219, 7.0], [0.77, 10.218, 7.0], [3.463, 12.218, 7.0], [1.154, 6.886, 7.0], [3.848, 8.886, 7.0], [6.541, 10.885, 7.0], [1.539, 3.554, 7.0], [4.232, 5.554, 7.0], [6.926, 7.553, 7.0], [-5.002, 9.552, 7.0], [1.924, 0.222, 7.0], [4.617, 2.221, 7.0], [7.31, 4.221, 7.0], [10.004, 6.22, 7.0], [7.695, 0.889, 7.0], [10.388, 2.888, 7.0], [-1.539, 4.887, 7.0], [13.466, 1.555, 7.0]]}, "structure_after_dft": {"cell_A": [[14.621, 0.0, 0.0], [-7.31, 12.662, 0.0], [0.0, 0.0, 30.333]], "symbols": ["Sn", "S", "S", "Sn", "S", "S", "Sn", "S", "S", "Sn", "S", "S", "Sn", "S", "S", "Sn", "S", "S", "Sn", "S", "S", "Sn", "S", "S", "Sn", "S", "S", "Sn", "S", "S", "Sn", "S", "S", "Sn", "S", "S", "Sn", "S", "S", "Sn", "S", "S", "Sn", "S", "S", "Sn", "S", "S", "Se", "Se", "Se", "Se", "Se", "Se", "Se", "Se", "Se", "Se", "Se", "Se", "Se", "Se", "Se", "Se", "Se", "Se", "Se", "Ta", "Ta", "Ta", "Ta", "Ta", "Ta", "Ta", "Ta", "Ta", "Ta", "Ta", "Ta", "Ta", "Ta", "Ta", "Ta", "Ta", "Ta", "Ta", "Se", "Se", "Se", "Se", "Se", "Se", "Se", "Se", "Se", "Se", "Se", "Se", "Se", "Se", "Se", "Se", "Se", "Se", "Se", "Se", "Se", "Se", "Se", "Se", "Se", "Se", "Se", "Se", "Se", "Se", "Se", "Se", "Se", "Se", "Se", "Se", "Se", "Se", "Ta", "Ta", "Ta", "Ta", "Ta", "Ta", "Ta", "Ta", "Ta", "Ta", "Ta", "Ta", "Ta", "Ta", "Ta", "Ta", "Ta", "Ta", "Ta", "Se", "Se", "Se", "Se", "Se", "Se", "Se", "Se", "Se", "Se", "Se", "Se", "Se", "Se", "Se", "Se", "Se", "Se", "Se"], "positions_A": [[1.294, 5.352, 21.792], [1.293, 7.465, 23.26], [3.122, 6.415, 20.323], [-0.536, 8.519, 21.793], [-0.541, 10.626, 23.26], [1.288, 9.581, 20.328], [-2.363, 11.682, 21.786], [-2.36, 13.787, 23.261], [-0.524, 12.735, 20.326], [-4.19, 14.847, 21.794], [-4.191, 16.961, 23.258], [-2.366, 15.895, 20.331], [4.947, 5.354, 21.794], [4.947, 7.46, 23.266], [6.77, 6.406, 20.327], [3.122, 8.516, 21.794], [3.122, 10.626, 23.26], [4.954, 9.565, 20.328], [1.293, 11.683, 21.797], [1.297, 13.796, 23.26], [3.121, 12.734, 20.323], [-0.536, 14.847, 21.798], [-0.539, 16.959, 23.263], [1.291, 15.914, 20.334], [8.603, 5.352, 21.798], [8.603, 7.461, 23.261], [10.427, 6.405, 20.322], [6.774, 8.516, 21.797], [6.778, 10.626, 23.263], [8.611, 9.574, 20.331], [4.948, 11.683, 21.797], [4.946, 13.797, 23.259], [6.768, 12.734, 20.332], [3.123, 14.848, 21.787], [3.126, 16.957, 23.258], [4.949, 15.902, 20.312], [12.257, 5.349, 21.787], [12.259, 7.458, 23.257], [14.092, 6.404, 20.332], [10.432, 8.517, 21.795], [10.435, 10.632, 23.261], [12.25, 9.568, 20.321], [8.606, 11.682, 21.796], [8.601, 13.795, 23.257], [10.431, 12.745, 20.322], [6.774, 14.85, 21.786], [6.774, 16.954, 23.256], [8.607, 15.905, 20.319], [-4.22, 11.336, 16.95], [-3.852, 8.009, 16.969], [-1.175, 10.006, 16.925], [1.538, 11.984, 16.998], [-0.77, 6.667, 16.842], [1.944, 8.647, 16.932], [4.613, 10.642, 16.929], [-0.402, 3.324, 16.948], [2.321, 5.339, 16.949], [4.998, 7.322, 16.987], [7.677, 9.328, 16.911], [-0.012, -0.004, 16.855], [2.702, 1.99, 16.975], [5.395, 3.999, 16.891], [8.064, 6.006, 16.954], [5.765, 0.636, 16.929], [8.476, 2.672, 16.87], [11.162, 4.657, 16.949], [11.528, 1.343, 16.943], [-3.133, 9.762, 15.239], [-2.78, 6.449, 15.237], [0.039, 8.526, 15.233], [2.655, 10.477, 15.242], [0.458, 5.038, 15.237], [3.125, 7.121, 15.24], [5.762, 9.046, 15.237], [0.823, 1.838, 15.24], [3.396, 3.746, 15.242], [6.118, 5.81, 15.238], [8.883, 7.749, 15.242], [-6.1, 11.078, 15.233], [3.842, 0.469, 15.239], [6.522, 2.388, 15.232], [9.245, 4.55, 15.236], [-0.3, 11.753, 15.238], [9.608, 1.03, 15.238], [12.306, 3.1, 15.243], [5.284, 12.413, 15.235], [-4.218, 11.34, 13.532], [-3.855, 8.006, 13.521], [-1.181, 10.005, 13.556], [1.541, 11.983, 13.494], [-0.768, 6.663, 13.616], [1.944, 8.655, 13.548], [4.611, 10.636, 13.551], [-0.401, 3.322, 13.543], [2.325, 5.341, 13.538], [4.998, 7.322, 13.504], [7.684, 9.325, 13.564], [-0.016, -0.001, 13.607], [2.7, 1.992, 13.517], [5.386, 3.995, 13.582], [8.06, 6.01, 13.532], [5.769, 0.631, 13.549], [8.478, 2.676, 13.593], [11.164, 4.656, 13.54], [11.526, 1.344, 13.545], [-2.309, 11.551, 10.446], [-1.924, 8.219, 10.446], [0.77, 10.218, 10.446], [3.463, 12.218, 10.446], [1.154, 6.886, 10.446], [3.848, 8.886, 10.446], [6.541, 10.885, 10.446], [1.539, 3.554, 10.446], [4.232, 5.554, 10.446], [6.926, 7.553, 10.446], [-5.002, 9.552, 10.446], [1.924, 0.222, 10.446], [4.617, 2.221, 10.446], [7.31, 4.221, 10.446], [10.004, 6.22, 10.446], [7.695, 0.889, 10.446], [10.388, 2.888, 10.446], [-1.539, 4.887, 10.446], [13.466, 1.555, 10.446], [-3.078, 9.774, 8.76], [-2.693, 6.442, 8.76], [0.0, 8.441, 8.76], [2.693, 10.441, 8.76], [0.385, 5.109, 8.76], [3.078, 7.108, 8.76], [5.771, 9.108, 8.76], [0.77, 1.777, 8.76], [3.463, 3.776, 8.76], [6.156, 5.776, 8.76], [8.849, 7.775, 8.76], [-6.156, 11.107, 8.76], [3.848, 0.444, 8.76], [6.541, 2.444, 8.76], [9.234, 4.443, 8.76], [-0.385, 11.773, 8.76], [9.619, 1.111, 8.76], [12.312, 3.11, 8.76], [5.387, 12.44, 8.76], [-2.309, 11.551, 7.063], [-1.924, 8.219, 7.063], [0.77, 10.218, 7.063], [3.463, 12.218, 7.063], [1.154, 6.886, 7.063], [3.848, 8.886, 7.063], [6.541, 10.885, 7.063], [1.539, 3.554, 7.063], [4.232, 5.554, 7.063], [6.926, 7.553, 7.063], [-5.002, 9.552, 7.063], [1.924, 0.222, 7.063], [4.617, 2.221, 7.063], [7.31, 4.221, 7.063], [10.004, 6.22, 7.063], [7.695, 0.889, 7.063], [10.388, 2.888, 7.063], [-1.539, 4.887, 7.063], [13.466, 1.555, 7.063]]}}], "notes_on_the_results": {"notes": ["in the first cell, the contact's top layer has distorted, by up to 0.13 Å, as in a charge density wave that fits this cell or by the sheet's pull, while the slab's bottom was held flat, so the barriers and the step in the vacuum level include any change that this makes in the contact", "in the second cell, the contact's top layer has distorted, by up to 0.11 Å, as in a charge density wave that fits this cell or by the sheet's pull, while the slab's bottom was held flat, so the barriers and the step in the vacuum level include any change that this makes in the contact"]}, "run_times": ["starting structure from the learned potential PET-MAD, 2 runs (114 to 162 atoms): 30 to 58 s each on 16 vCPUs (AMD EPYC, Intel Xeon).", "r²SCAN+rVV10 relaxation in our DFT code, 3 runs (114 to 162 atoms): 437 to 2,629 s each on 60 vCPUs (AMD EPYC).", "r²SCAN+rVV10 single point in our DFT code, 2 runs (114 to 162 atoms): 249 to 317 s each on 60 vCPUs (AMD EPYC).", "r²SCAN+rVV10 single points on the whole and its two parts in our DFT code (114 atoms): 250 s on 60 vCPUs (Intel Xeon).", "r²SCAN+rVV10 single points on the whole and its two parts in our DFT code (162 atoms): 301 s on 60 vCPUs (AMD EPYC)."]}